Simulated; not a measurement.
{"formula": "Li3NiCoMnO6", "space_group": "C2", "property": "the electronic and static permittivities, Born charges and optical vibrations at Γ", "method": {"name": "the dielectric response, starting from the crystal as relaxed in r²SCAN", "program": "our DFT code", "run_in": "r²SCAN, with HSE06's ε∞", "as_run": ["Our DFT code calculated the vibrations at Γ and the Born charges in r²SCAN, from the forces and the Berry phases with atoms moved, for the relaxed crystal, in its magnetic order. Perturbation theory here doesn't take that functional with spin, so the electronic permittivity is HSE06's, on the same structure. In our tests HSE06's electronic permittivity was 5% below the measured one in MnO, and 7 to 25% below PBEsol+U's in four oxides."], "by_quantity": ["birefringence: HSE06, on the structure from r²SCAN, of the electrons alone, at long wavelengths; in size", "electronic permittivity: HSE06, on the structure from r²SCAN", "refractive index: HSE06, on the structure from r²SCAN, of the electrons alone, at long wavelengths"], "in_general": "Perturbation theory gives the electronic permittivity and, except in most magnets, the Born charges. Where it can't take the ground state's functional, another stands in. Harmonic vibrations give the ions' part. Against measurements, r²SCAN's electronic permittivity was typically 5% off (HSE06's 2%), at worst 31% high or 66% low, and the top frequency 3%. Across 120 crystals, r²SCAN's static permittivity was typically 4% off below 20, and 21% above. Our DFT code gives the electrons' response and force constants. A repeat uses VASP. Our own scripts take slopes where runs give only forces or Berry phases, impose symmetry and sum rules, find the modes, and apply Gonze and Lee's formulas.", "caveats": ["The real crystal has Ni, Co and Mn mixed on one site. This is an ordered model of it."]}, "notes": ["Our DFT code calculated the vibrations at Γ and the Born charges in r²SCAN, from the forces and the Berry phases with atoms moved, for the relaxed crystal, in its magnetic order. Perturbation theory here doesn't take that functional with spin, so the electronic permittivity is HSE06's, on the same structure. In our tests HSE06's electronic permittivity was 5% below the measured one in MnO, and 7 to 25% below PBEsol+U's in four oxides."], "structure": {"cell": {"a": 4.952, "b": 8.545, "c": 5.001, "beta": 109.38}, "sites": [["Li", "2a", 0, 0, 0], ["Li", "2a", 0, 0.3317, 0], ["Li", "2a", 0, 0.6707, 0], ["Ni", "2b", 0, 0.1669, 0.5], ["Co", "2b", 0, 0.8333, 0.5], ["Mn", "2b", 0, 0.4995, 0.5], ["O", "4c", 0.223, 0.6651, 0.7259], ["O", "4c", 0.2476, 0.4912, 0.2779], ["O", "4c", 0.2503, 0.3434, 0.7245]], "relaxed_in": "r²SCAN", "starting_structure": "a calculated one from the Materials Project"}, "values": {"electronic_permittivity": "4.83 (in HSE06, on the structure from r²SCAN)", "static_permittivity": 15.1, "refractive_index": "2.197 (in HSE06, on the structure from r²SCAN)", "birefringence": "0.456 (in HSE06, on the structure from r²SCAN)", "lowest_optical_vibration_at_Γ_in_cm⁻¹": "190 (in r²SCAN)", "highest_vibration_at_Γ_without_the_longitudinal_shift_in_cm⁻¹": "609 (in r²SCAN)", "highest_vibration_at_Γ_with_the_longitudinal_shift_in_cm⁻¹": 704}, "notes_on_the_results": {"notes": ["Electronic permittivity ε∞, with the ions held: 5.43 along b, and from 3.56 to 5.49 in the plane of a and c, with a mean of 4.83. Well below the gap and above the vibrations, the mean gives a refractive index of 2.197, and the birefringence is 0.456.", "Born charges in e, as means over directions, with their range over an element's sites: Li +1.29 to +1.30, Ni +1.79, Co +2.09, Mn +4.03, O −2.00 to −1.95.", "Static permittivity, with the ions free and the cell held: 16.2 along b, and from 11.0 to 18.0 in the plane of a and c, with a mean of 15.1. Of the 10.3 that the ions add to the mean, 1.79 comes from the vibration at 215 cm⁻¹ (kinetic energy 85% Li) and 1.41 from that at 236 cm⁻¹ (91% Li). The lowest vibration that adds 0.1 or more is at 190 cm⁻¹ (60% Ni, 12% O, 11% Li and 10% Mn), and adds 0.62. The polar vibrations' mean frequency, weighted by what each adds and taken over inverse squares, is 291 cm⁻¹.", "Optical vibrations at Γ, without the longitudinal shift, run from 190 to 609 cm⁻¹, and number 33. The lowest one's kinetic energy is 60% Ni, 12% O, 11% Li and 10% Mn, and the highest one's 100% O. With the field that a long polar wave brings, the highest frequency in any direction is 704 cm⁻¹, and that vibration's kinetic energy is 64% O and 18% Mn.", "For comparison, the crystal was relaxed again and calculated wholly in PBEsol, with a U of 3.32 eV on Co, 3.9 eV on Mn and 6.2 eV on Ni. Its volume there is 0.6% larger. That gives a mean electronic permittivity of 5.74 and a static one of 16.0, with the lowest vibration at 187 cm⁻¹."]}, "run_times": {"this_calculation": ["Our DFT code, r²SCAN finite-difference Γ-point phonons with their ground state (24 atoms, 80 k-points, spin-polarised): 50 min on 16 vCPUs (AMD EPYC).", "Our DFT code, r²SCAN single point with Berry-phase polarisation, 37 runs (24 atoms, 144 k-points, spin-polarised): 65 s to 5.5 min each on 16 vCPUs, summing to 76 min.", "Our DFT code, HSE06 single point (24 atoms, 18 k-points, spin-polarised): 57 s on 16 vCPUs (AMD EPYC).", "Our DFT code, HSE06 DFPT permittivity and Born charges with their ground state (24 atoms, 18 k-points, spin-polarised): 20 min on 16 vCPUs (AMD EPYC).", "Our DFT code, PBEsol+U single point (24 atoms, 48 k-points, spin-polarised): 17 s on 4 vCPUs (AMD EPYC).", "Our DFT code, PBEsol+U single point (24 atoms, 224 k-points, spin-polarised): 14 s on 16 vCPUs (AMD EPYC).", "Our DFT code, PBEsol+U relaxation (24 atoms, 48 k-points, spin-polarised, 5 steps): 8 s on 16 vCPUs (AMD EPYC).", "Our DFT code, PBEsol+U single point with band energies, 3 runs (24 atoms, 224 k-points, spin-polarised): from 15 s (bands at 10 k-points) to 28 s (bands at 124 k-points) on 16 vCPUs (AMD EPYC), summing to 61 s.", "Our DFT code, PBEsol+U DFPT Γ-point phonons, permittivity and Born charges with their ground state (24 atoms, 80 k-points, 320-point k-mesh for the field's response in a reduced basis, spin-polarised): 37 min on 16 vCPUs (AMD EPYC).", "Together these used 49 vCPU-hours."]}}